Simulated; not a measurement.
{"material": "amorphous SiO₂/largely crystalline HfO₂ with an oxide layer of 75% Tl and 25% Ti", "family": "dipole layers between amorphous silica and largely crystalline hafnia", "design": {"dopant": "Tl", "codopant": "Ti", "share": 25}, "added_cations_1e14_per_cm2": {"Ti": 1.81, "Tl": 5.44}, "method": "Learned potentials made this structure. NEP89 quenched the two films, and PET-MAD relaxed them, and then, with every mass set to 25 u, melted the middle of the stack at 5000 K, held it at 3200 K for 4.5 ps, cooled it to 1400 K in 9 ps and then to 100 K, and relaxed it. r²SCAN at 500 eV (PAW, Γ point, dipole correction) then relaxed it for up to 12 steps, towards 0.12 eV/Å. Atoms tagged 0 stayed where the potentials put them, and those tagged 2 moved as one body. The undoped stacks' and crystalline oxides' values were calculated beforehand in the DFT code, with the same PAW files. A threshold shift is the vacuum step of a blank, which is the same stack with a layer of HfO₂, less this stack's.", "check_against_measurements": "This method missed its check: for six elements, differences between mean shifts were 0.32 V off, where 0.25 was allowed and predicting no change gives 0.44. That supports a large change's direction, and not its size. The other quantities are unchecked. Measured with Ti alone, in other stacks: about +0.25 V for 1 nm of its oxide (Maeng et al., Applied Physics Letters 96, 082905, 2010). No measured shift was compared for Tl.", "limits": "There is no silicon channel, gate metal or fixed charge, and the layer was put at the interface by hand. The potentials have no explicit long-range electrostatics. PET-MAD's energies favour large dipoles more than r²SCAN's do, so it probably exaggerates differences between layers. The slab's free faces can set its gap. The melt's height is fixed by an assumed volume for each oxide, which the added thickness mostly repeats.", "note": "This is one small glass. Its step scatters from glass to glass by 0.6 to 1.2 V, depending on the layer, so only the mean of many is a prediction. A state's shares are as the DFT code divides it among the atoms, and another division would give other shares.", "zero_of_the_shifts": "The blank only adds HfO₂ to HfO₂, which should shift nothing, yet its vacuum step lies 0.26 ± 0.05 V from that of the stack with no layer, for an unknown cause. So the zero of these shifts is unsure by about that much, and those from the blank were mostly more negative than the measured ones.", "threshold_shift_of_all_cells_V": {"mean": -0.962, "standard_error": 0.072, "cells": 125, "mean_from_the_stack_with_no_layer": -0.69}, "r2SCAN": {"vacuum_step_hafnia_less_silica_eV": 0.282, "slab_gap_eV": 2.44, "highest_filled_state_shares": {"O": 0.53, "Si": 0.01, "Hf": 0.04, "Tl": 0.42, "Ti": 0.0}, "lowest_empty_state_shares": {"O": 0.2, "Si": 0.0, "Hf": 0.03, "Tl": 0.0, "Ti": 0.77}, "threshold_shift_V": -2.112, "largest_force_left_eV_per_angstrom": 0.078, "dopants": {"Ti": {"effective_coordination_number": 4.79, "oxygen_bond_angstrom": 1.897, "share_of_its_oxygens_on_Si": 0.3, "share_of_its_oxygens_on_Hf": 0.9}, "Tl": {"effective_coordination_number": 4.33, "oxygen_bond_angstrom": 2.708, "share_of_its_oxygens_on_Si": 0.64, "share_of_its_oxygens_on_Hf": 0.64}}, "Si_O_Si_bridges": 41, "oxygens_on_one_Si": 13, "O_O_bonds": 0}, "structure_from_the_learned_potentials": {"cell_angstrom": [10.5, 10.5, 29.0], "elements": "O O Si O O Si O O O O Si Si O Si O O Si Si Si O Si O O O Si Si O O O O Si Si O O O O Si O O O O O Si O Si Si O Si O O O O Si O O O O O O O O Si O Si Si Si O O Si O O O O O Hf O O O O O O Hf Hf Hf Hf O Hf Hf O O O O O O O Hf O Hf O O O O O O Hf O Hf Hf O O Hf O Hf O O O O O Hf Hf Hf O O Hf O O O Hf O O O Hf Hf O O Hf O O O O Hf Hf O O Tl Tl Ti O O O Tl O Ti O O Tl Tl O Tl", "tags": "100111001101111001110010100101000110100000010100001100010110011111110101211221212111122111112222212112211222112221221111111122221112212212112222111111111111111", "positions_angstrom": [[9.878, 0.672, 10.348], [4.109, 6.675, 7.4], [1.584, 4.051, 7.923], [2.68, 0.073, 15.558], [7.569, 5.672, 10.779], [1.249, 4.63, 11.062], [2.352, 7.379, 5.647], [8.678, 5.124, 7.54], [1.157, 3.361, 12.006], [8.754, 3.558, 9.634], [1.629, 8.667, 6.368], [1.968, 8.687, 9.579], [8.48, 7.28, 17.781], [0.18, 10.086, 11.353], [0.618, 8.768, 10.462], [1.655, 8.47, 7.994], [7.398, 9.168, 8.456], [3.245, 9.074, 15.981], [8.424, 0.189, 10.946], [4.1, 7.332, 12.868], [3.836, 0.393, 6.225], [2.869, 3.189, 7.455], [3.662, 9.148, 17.539], [0.127, 3.354, 7.759], [6.264, 3.495, 14.994], [7.943, 5.652, 6.176], [7.91, 9.407, 5.356], [0.824, 1.517, 16.874], [6.96, 10.434, 7.536], [1.248, 0.07, 12.4], [5.672, 6.67, 7.82], [6.789, 10.482, 5.915], [5.194, 10.15, 5.675], [4.887, 0.87, 10.461], [2.54, 10.224, 9.708], [5.534, 3.272, 6.582], [2.375, 1.421, 16.428], [0.074, 8.82, 5.88], [6.182, 8.06, 8.516], [6.534, 6.389, 6.489], [7.602, 4.289, 5.304], [2.514, 9.981, 5.973], [3.943, 3.288, 6.226], [6.387, 2.568, 13.588], [9.007, 8.393, 6.082], [7.023, 2.766, 12.112], [3.984, 0.674, 7.831], [2.973, 6.073, 6.394], [8.116, 2.613, 7.207], [3.692, 1.853, 5.471], [10.219, 5.315, 11.015], [1.739, 4.32, 9.528], [9.042, 3.619, 8.055], [3.614, 4.779, 5.572], [7.008, 1.477, 5.271], [6.094, 3.569, 11.006], [8.846, 6.849, 5.529], [2.223, 5.775, 11.678], [8.408, 3.669, 12.2], [8.65, 8.45, 7.68], [5.913, 5.393, 8.788], [3.905, 0.45, 9.384], [9.172, 9.716, 12.071], [8.796, 4.582, 10.895], [3.53, 6.7, 11.506], [6.066, 5.097, 10.386], [2.698, 2.636, 15.426], [4.792, 5.82, 10.996], [7.038, 2.917, 6.041], [7.448, 1.292, 11.571], [1.665, 5.462, 7.145], [3.1, 7.755, 10.282], [0.392, 6.075, 23.723], [3.278, 1.408, 17.799], [10.135, 2.516, 18.247], [8.033, 7.816, 21.714], [5.312, 0.821, 21.909], [9.085, 6.132, 20.133], [8.077, 2.564, 23.668], [6.564, 6.058, 20.066], [0.387, 2.575, 23.728], [7.707, 0.745, 19.615], [7.766, 7.79, 19.608], [5.25, 6.052, 18.518], [8.193, 5.766, 16.462], [0.385, 9.578, 23.729], [6.785, 4.316, 23.296], [1.36, 6.327, 16.234], [1.396, 9.605, 19.654], [1.202, 5.742, 20.028], [7.723, 4.058, 15.308], [8.824, 1.062, 18.017], [8.033, 4.313, 21.71], [8.077, 9.561, 23.674], [5.312, 4.321, 21.906], [1.534, 7.826, 23.3], [0.062, 0.823, 21.912], [2.473, 0.739, 19.659], [2.782, 7.832, 21.713], [3.997, 2.377, 20.034], [1.484, 7.345, 17.92], [8.032, 0.812, 21.716], [5.312, 7.824, 21.908], [9.135, 2.63, 20.066], [2.424, 4.331, 19.486], [0.06, 7.825, 21.913], [4.197, 2.571, 22.195], [6.783, 7.816, 23.298], [9.038, 9.539, 20.012], [6.627, 2.752, 19.47], [1.532, 0.826, 23.303], [8.082, 6.06, 23.669], [9.448, 2.57, 22.197], [6.597, 9.547, 19.951], [5.636, 2.569, 23.723], [2.828, 9.577, 23.673], [1.938, 4.646, 17.427], [5.912, 0.682, 18.214], [7.99, 4.536, 19.563], [4.928, 6.723, 14.747], [3.669, 4.231, 16.177], [2.012, 8.132, 15.5], [5.126, 4.615, 14.554], [1.925, 7.549, 19.773], [2.783, 4.324, 21.71], [2.833, 6.076, 23.664], [2.83, 2.579, 23.671], [9.45, 6.07, 22.196], [4.45, 6.222, 16.636], [5.96, 7.908, 18.285], [6.838, 4.99, 17.822], [9.446, 9.572, 22.2], [6.781, 0.816, 23.3], [1.334, 2.539, 19.476], [5.639, 6.069, 23.72], [4.2, 6.072, 22.191], [2.684, 5.509, 14.967], [0.062, 4.32, 21.912], [3.686, 6.238, 19.861], [3.98, 9.78, 20.06], [1.537, 4.323, 23.298], [4.195, 9.573, 22.198], [5.635, 9.569, 23.726], [2.783, 0.83, 21.716], [8.756, 7.148, 13.325], [0.246, 9.968, 14.584], [5.158, 9.536, 18.667], [7.626, 9.708, 9.941], [4.244, 4.142, 18.265], [5.437, 2.876, 16.29], [5.076, 9.908, 12.902], [10.012, 6.064, 15.548], [5.164, 2.422, 18.493], [4.58, 8.701, 15.14], [6.903, 6.74, 15.09], [10.422, 3.391, 14.265], [10.168, 9.305, 17.655], [9.271, 4.251, 17.872], [2.968, 1.986, 12.636]]}, "structure_after_r2SCAN": {"cell_angstrom": [10.5, 10.5, 29.0], "elements": "O O Si O O Si O O O O Si Si O Si O O Si Si Si O Si O O O Si Si O O O O Si Si O O O O Si O O O O O Si O Si Si O Si O O O O Si O O O O O O O O Si O Si Si Si O O Si O O O O O Hf O O O O O O Hf Hf Hf Hf O Hf Hf O O O O O O O Hf O Hf O O O O O O Hf O Hf Hf O O Hf O Hf O O O O O Hf Hf Hf O O Hf O O O Hf O O O Hf Hf O O Hf O O O O Hf Hf O O Tl Tl Ti O O O Tl O Ti O O Tl Tl O Tl", "tags": "100111001101111001110010100101000110100000010100001100010110011111110101211221212111122111112222212112211222112221221111111122221112212212112222111111111111111", "positions_angstrom": [[9.754, 0.757, 10.334], [4.109, 6.675, 7.4], [1.584, 4.051, 7.923], [2.292, 0.525, 15.422], [7.606, 5.719, 10.723], [1.29, 4.636, 11.049], [2.352, 7.379, 5.647], [8.678, 5.124, 7.54], [1.241, 3.388, 12.016], [8.742, 3.561, 9.627], [1.629, 8.667, 6.368], [1.89, 8.785, 9.566], [8.064, 7.762, 17.634], [0.068, 10.154, 11.323], [0.512, 8.854, 10.404], [1.655, 8.47, 7.994], [7.398, 9.168, 8.456], [2.854, 9.51, 15.796], [8.307, 0.284, 10.95], [3.941, 7.59, 12.754], [3.836, 0.393, 6.225], [2.869, 3.189, 7.455], [3.257, 9.556, 17.36], [0.127, 3.354, 7.759], [5.933, 3.89, 14.899], [7.943, 5.652, 6.176], [7.91, 9.407, 5.356], [0.436, 1.984, 16.75], [6.96, 10.434, 7.536], [1.13, 0.131, 12.365], [5.672, 6.67, 7.82], [6.789, 10.482, 5.915], [5.194, 10.15, 5.675], [4.664, 1.17, 10.475], [2.416, 10.34, 9.659], [5.534, 3.272, 6.582], [1.988, 1.851, 16.32], [0.074, 8.82, 5.88], [6.182, 8.06, 8.516], [6.534, 6.389, 6.489], [7.602, 4.289, 5.304], [2.514, 9.981, 5.973], [3.943, 3.288, 6.226], [6.177, 2.84, 13.573], [9.007, 8.393, 6.082], [6.917, 2.894, 12.135], [3.984, 0.674, 7.831], [2.973, 6.073, 6.394], [8.116, 2.613, 7.207], [3.692, 1.853, 5.471], [10.241, 5.279, 11.009], [1.756, 4.302, 9.514], [9.042, 3.619, 8.055], [3.614, 4.779, 5.572], [7.008, 1.477, 5.271], [6.025, 3.695, 11.006], [8.846, 6.849, 5.529], [2.272, 5.813, 11.573], [8.348, 3.715, 12.188], [8.65, 8.45, 7.68], [5.913, 5.393, 8.788], [3.76, 0.62, 9.388], [9.058, 9.79, 12.047], [8.796, 4.594, 10.884], [3.503, 6.834, 11.424], [6.069, 5.208, 10.393], [2.33, 3.056, 15.306], [4.874, 6.078, 10.978], [7.038, 2.917, 6.041], [7.329, 1.389, 11.605], [1.665, 5.462, 7.145], [3.045, 7.865, 10.212], [-0.072, 6.574, 23.566], [2.886, 1.843, 17.677], [9.699, 2.997, 18.101], [7.568, 8.315, 21.558], [4.848, 1.32, 21.753], [8.642, 6.613, 19.971], [7.612, 3.064, 23.512], [6.127, 6.531, 19.92], [-0.077, 3.074, 23.572], [7.266, 1.222, 19.45], [7.33, 8.276, 19.458], [4.846, 6.524, 18.375], [7.85, 6.205, 16.372], [-0.079, 10.077, 23.573], [6.32, 4.815, 23.139], [0.988, 6.811, 16.064], [0.925, 10.138, 19.444], [0.794, 6.33, 19.869], [7.372, 4.505, 15.199], [8.376, 1.566, 17.845], [7.568, 4.813, 21.554], [7.612, 10.06, 23.518], [4.847, 4.82, 21.749], [1.07, 8.325, 23.144], [-0.402, 1.322, 21.756], [2.005, 1.266, 19.525], [2.318, 8.331, 21.557], [3.566, 2.85, 19.891], [1.054, 7.845, 17.737], [7.568, 1.312, 21.56], [4.847, 8.323, 21.751], [8.703, 3.118, 19.903], [1.972, 4.892, 19.338], [-0.404, 8.325, 21.757], [3.732, 3.071, 22.038], [6.319, 8.316, 23.142], [8.582, 10.027, 19.822], [6.195, 3.227, 19.35], [1.068, 1.325, 23.147], [7.617, 6.559, 23.512], [8.983, 3.069, 22.041], [6.13, 10.03, 19.821], [5.171, 3.068, 23.566], [2.364, 10.076, 23.517], [1.542, 5.139, 17.27], [5.496, 1.159, 18.087], [7.562, 5.017, 19.43], [4.664, 7.135, 14.644], [3.285, 4.68, 16.036], [1.621, 8.589, 15.29], [4.81, 5.016, 14.408], [1.568, 8.122, 19.566], [2.319, 4.823, 21.553], [2.369, 6.575, 23.508], [2.366, 3.078, 23.515], [8.985, 6.569, 22.04], [4.039, 6.663, 16.475], [5.541, 8.385, 18.143], [6.434, 5.461, 17.679], [8.981, 10.072, 22.044], [6.317, 1.315, 23.144], [0.906, 3.063, 19.314], [5.175, 6.569, 23.563], [3.736, 6.572, 22.035], [2.266, 5.883, 14.802], [-0.403, 4.82, 21.755], [3.272, 6.742, 19.686], [3.49, 10.23, 19.887], [1.073, 4.822, 23.142], [3.731, 10.072, 22.042], [5.17, 10.068, 23.57], [2.318, 1.329, 21.56], [8.476, 7.271, 13.196], [-0.249, 10.642, 14.495], [4.724, 10.014, 18.53], [7.541, 9.777, 9.932], [3.832, 4.619, 18.131], [5.063, 3.312, 16.179], [5.142, 10.079, 12.835], [9.642, 6.541, 15.409], [4.735, 2.9, 18.376], [4.195, 9.129, 14.96], [6.603, 7.197, 14.958], [10.466, 3.909, 14.235], [9.708, 9.744, 17.468], [8.875, 4.744, 17.727], [2.918, 1.931, 12.766]]}, "run_times": ["melt and quench of 2 cells with the learned potential PET-MAD, 64 runs (159 atoms): 1,997 to 5,311 s each on 4 vCPUs (AMD EPYC, Intel Xeon).", "r²SCAN relaxation, 125 runs (159 atoms): 112 to 1,273 s each on 16 vCPUs (AMD EPYC, Intel Xeon).", "HSE06 single point, 4 runs (159 atoms): 459 to 720 s each on 16 vCPUs (AMD EPYC)."]}